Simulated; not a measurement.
{"formula": "CsH", "space_group": "Fm-3m", "property": "the elastic constants, and the bulk, shear and Young's moduli", "method": {"name": "small strains, starting from the crystal as relaxed in SCAN", "program": "VASP 6.6.1", "run_in": "SCAN", "as_run": ["VASP strained the relaxed crystal, in SCAN."], "in_general": "The cell is strained slightly along each independent direction, its atoms are relaxed, and the elastic constants are read from the stresses, in the ground state's own method and magnetic order. The moduli are Hill's means for a dense polycrystal at 0 K. They say how a perfect crystal gives at first, and nothing of when it yields or breaks. Our DFT code, VASP or ABINIT gives the forces and stresses, and our own scripts fit the constants to them. Outside our DFT code they also relax the atoms, and they correct VASP's stress for its cutoff."}, "notes": ["VASP strained the relaxed crystal, in SCAN."], "structure": {"cell": {"a": 6.351}, "sites": [["Cs", "4a", 0, 0, 0], ["H", "4b", 0.5, 0.5, 0.5]], "relaxed_in": "SCAN", "starting_structure": "a measured one from the Crystallography Open Database"}, "values": {"bulk_modulus_in_GPa": 10, "shear_modulus_in_GPa": 7, "Young's_modulus_in_GPa": 17}, "notes_on_the_results": {"notes": ["Elastic constants in GPa (atoms relaxed under strains of about 1%): C₁₁ = 26.0, C₁₂ = 2.4, C₄₄ = 4.5.", "A polycrystal, by Hill's mean: bulk modulus 10.2 GPa, shear modulus 6.7 GPa, Young's modulus 16.6 GPa, Poisson's ratio 0.23."]}, "run_times": {"this_calculation": ["The learned potential PET-OMat, finite-difference Hessian to precondition DFT's relaxation, 2 runs (2 atoms): 1 s each on 4 vCPUs (AMD EPYC).", "VASP, SCAN relaxation in a fixed cell for the elastic constants, 2 runs (2 atoms, 7×7×7 k-mesh, 1 step): 26 s each on 4 vCPUs (Intel Xeon).", "Together these used 3.6 vCPU-minutes."]}}